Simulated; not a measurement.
{"material": "ZrO2 with Ce on 18.8% of the cation sites, stress-free", "series": ["Fluorite oxides with 6 Ce on cation sites, in a cell of 32 formula units, stress-free: the host changes", "ZrO2 with 6 X on cation sites, in a cell of 32 formula units, stress-free: the element X changes", "ZrO2 with n Ce on cation sites, in a cell of 32 formula units, stress-free: the number n changes"], "method": "Plane-wave PAW DFT in our DFT code, with static nuclei, in a neutral periodic cell of 32 formula units, Zr26Ce6O64. Structures were searched with the learned potential PET-MAD, which also proposed the steps, and relaxed on r²SCAN+rVV10's forces at the k-point (¼, ¼, ¼). Values in r²SCAN, PBEsol and LDA are each relaxed again in that functional, on its own lattice, and HSE06's are single points on the r²SCAN+rVV10 structures. Energies, gaps and charges are taken on four k-points that include Γ, after a search for lower electronic states, which also tries spin in the main method, and in the others if the gap is narrow. A gap is between the last filled and the first empty level there, a defect's included. The smooth cutoff is centred at 570 eV, or 510 eV in HSE06. The cell's edges are free and its angles held, but for the monoclinic phase's own. The polar phase's long axis is a, its polar and spacer layers alternate along b, and its polar axis is c. Space groups are those of the pure oxides. Each phase was tested for a plateau by relaxing its atoms further, towards 0.001 eV/Å, and then its cell if they moved, and any fall of over 0.5 meV per formula unit was kept. The cations are in one fixed quasi-random arrangement. Coordinations are Hoppe's effective ones, with their weighted bond lengths. The search for the tetragonal phase leans against forms in which Hf and Zr lose their eighth bond, and of two searches for a sevenfold phase, one that keeps it whole is preferred to one that half collapses. Two cells' levels are lined up by the mean electrostatic potential at their O atoms. There is no vibrational, surface or interface energy.", "known_errors": ["The checks against measurements give mean differences, for r²SCAN+rVV10 unless another method is named. Our marks were set beforehand. A value's is in brackets, and changes between compositions or stresses have to be within 50% of their size, with 80% going the right way.", "The polar phase's lattice constants, against measured ones of HfO2 with Ce, Y or Zr and of ZrO2: 0.6% off on 16 values (mark 1%). This met our marks.", "The HSE06 gap, against a film of Hf0.5Zr0.5O2: 6% too high on 1 value (mark 10%). This met our marks.", "The tetragonal phase's energy over the monoclinic's at 0 K, against the heats of that change in hot HfO2 and ZrO2: 28% too high on 2 values (mark 30%); the change is 98% off. This missed our marks.", "Whether the dopants with which one lab found a high remanent polarisation (Y, La, Sr, Ba, Nd, Sm and Er) favour polar over monoclinic HfO2, at 6.25%, more than those with a low one (Al, Ga, In, Mg, Co and Ni): 42 of 42 pairs go the right way. This met our marks. The order within either group wasn't tested.", "Which way HfO2's phases move with more Y, Sr, Ba, Mg or Ce, against experiment: 5 of 6 go the right way. This met our marks. The wrong one is Mg's.", "Other dopants weren't checked, nor the effects of vacancies or strain.", "VASP's r²SCAN+rVV10 differs by 6% on 23 energies (of 36 meV per formula unit on average).", "In undoped crystals, on 33 energies (of 47 meV per formula unit on average), the differences from the RPA are 6% for r²SCAN+rVV10, 33% for r²SCAN, 13% for PBEsol, 35% for LDA and 50% for HSE06.", "A doped cell's stress-free phases are searched twice, the second time harder. So a lower form may remain.", "Another quasi-random arrangement of the dopants changed 84 energies between phases by 24% on average, and 28 meV per formula unit at most."], "energy_over_the_polar_phase_meV_per_formula_unit": {"antipolar orthorhombic (Pbca)": {"r²SCAN+rVV10": -1.0, "r²SCAN": 2.6, "PBEsol": 1.6, "LDA": 0.7, "HSE06": 5.6, "methods_agree_on_the_sign": "too close to tell"}, "tetragonal (P4₂/nmc)": {"r²SCAN+rVV10": -7.9, "r²SCAN": -1.2, "PBEsol": -10.8, "LDA": -30.9, "HSE06": 1.5, "methods_agree_on_the_sign": "too close to tell"}}, "lowest_of_these": {"r²SCAN+rVV10": "tetragonal", "r²SCAN": "tetragonal or polar (within 2 meV)", "PBEsol": "tetragonal", "LDA": "tetragonal", "HSE06": "polar or tetragonal (within 2 meV)"}, "r²SCAN+rVV10_over_the_polar_phase_in_two_other_quasi_random_arrangements_searched_once_meV_per_formula_unit": [{"monoclinic": 5.7, "antipolar": -4.2, "tetragonal": -3.8}, {"monoclinic": -5.7, "antipolar": -3.6, "tetragonal": -8.1}], "changes": {"from": "ZrO2, stress-free", "the antipolar orthorhombic (Pbca) phase's energy over the polar phase's, in meV per formula unit": {"r²SCAN+rVV10": 12.8, "r²SCAN": 12.6, "PBEsol": 12.8, "LDA": 13.9, "HSE06": 13.0, "methods_agree_on_the_sign": "yes"}, "the tetragonal (P4₂/nmc) phase's energy over the polar phase's, in meV per formula unit": {"r²SCAN+rVV10": -34.7, "r²SCAN": -31.6, "PBEsol": -36.8, "LDA": -41.0, "HSE06": -30.2, "methods_agree_on_the_sign": "yes"}, "the polar phase's gap, in eV": {"r²SCAN+rVV10": -2.16, "r²SCAN": -2.19, "PBEsol": -1.89, "LDA": -1.87, "HSE06": -1.73, "methods_agree_on_the_sign": "yes"}, "the polar phase's last filled and first empty levels, in eV": {"HSE06": [0.03, -1.7]}}, "phases": {"polar orthorhombic (Pca2₁)": {"search": "PET-MAD relaxed 51 starts, of which 51 kept this phase, and r²SCAN+rVV10 refined 2.", "r²SCAN+rVV10": {"a_b_c_A": [5.318, 5.146, 5.167], "volume_per_cation_site_A3": 35.35, "by_element": {"Ce": {"coordination": 6.8, "bond_A": 2.277, "bader_charge_e": 2.41}, "Zr": {"coordination": 6.7, "bond_A": 2.151, "bader_charge_e": 2.69}, "O": {"coordination": 3.3, "bond_A": 2.168, "bader_charge_e": -1.32}}, "mean_anion_shifts_from_fluorite_A": {"tetragonal_along_a": 0.329, "polar_along_c": 0.239, "antipolar_along_c": 0.236}, "rms_shift_from_the_pure_phase_A": 0.14}, "r²SCAN": {"a_b_c_A": [5.335, 5.157, 5.18]}, "PBEsol": {"a_b_c_A": [5.298, 5.135, 5.155]}, "LDA": {"a_b_c_A": [5.248, 5.102, 5.119]}, "gap_eV": {"r²SCAN+rVV10": 2.24, "r²SCAN": 2.21, "PBEsol": 1.98, "LDA": 2.03, "HSE06": 3.79}}, "monoclinic (P2₁/c)": {"search": "PET-MAD relaxed 51 starts, of which 50 kept this phase, and r²SCAN+rVV10 refined 2.", "not_found": "In r²SCAN+rVV10 it distorted past our own limits for counting it as that phase. It ended 0.24 Å rms from the pure monoclinic phase, with 4 atoms over 0.7 Å from its sites, and 35% of the way to the tetragonal phase. That end lies at -7.2 meV per formula unit from the polar phase."}, "antipolar orthorhombic (Pbca)": {"search": "PET-MAD relaxed 51 starts, of which 51 kept this phase, and r²SCAN+rVV10 refined 2.", "r²SCAN+rVV10": {"a_b_c_A": [5.307, 5.126, 5.162], "volume_per_cation_site_A3": 35.11, "by_element": {"Ce": {"coordination": 6.8, "bond_A": 2.274, "bader_charge_e": 2.41}, "Zr": {"coordination": 6.8, "bond_A": 2.156, "bader_charge_e": 2.69}, "O": {"coordination": 3.4, "bond_A": 2.171, "bader_charge_e": -1.32}}}, "r²SCAN": {"a_b_c_A": [5.318, 5.139, 5.177]}, "PBEsol": {"a_b_c_A": [5.29, 5.118, 5.151]}, "LDA": {"a_b_c_A": [5.248, 5.085, 5.112]}, "gap_eV": {"r²SCAN+rVV10": 2.35, "r²SCAN": 2.31, "PBEsol": 2.07, "LDA": 2.12, "HSE06": 3.89}, "last_filled_and_first_empty_levels'_shifts_from_the_polar_phase_eV": {"HSE06": [-0.09, 0.01]}}, "tetragonal (P4₂/nmc)": {"search": "PET-MAD relaxed 51 starts, of which 51 kept this phase, and r²SCAN+rVV10 refined 2.", "r²SCAN+rVV10": {"a_b_c_A": [5.246, 5.149, 5.151], "volume_per_cation_site_A3": 34.79, "by_element": {"Ce": {"coordination": 7.6, "bond_A": 2.302, "bader_charge_e": 2.41}, "Zr": {"coordination": 6.7, "bond_A": 2.163, "bader_charge_e": 2.69}, "O": {"coordination": 3.4, "bond_A": 2.187, "bader_charge_e": -1.32}}, "rms_shift_from_the_pure_phase_A": 0.1, "share_of_Hf_and_Zr_with_eight_bonds_of_those_that_vacancies_allow": 1}, "r²SCAN": {"a_b_c_A": [5.274, 5.161, 5.163]}, "PBEsol": {"a_b_c_A": [5.213, 5.136, 5.138]}, "LDA": {"a_b_c_A": [5.145, 5.098, 5.101]}, "gap_eV": {"r²SCAN+rVV10": 2.53, "r²SCAN": 2.46, "PBEsol": 2.26, "LDA": 2.34, "HSE06": 4.03}, "last_filled_and_first_empty_levels'_shifts_from_the_polar_phase_eV": {"HSE06": [-0.15, 0.09]}}, "non-polar orthorhombic (Pbcn)": {"search": "PET-MAD relaxed 27 starts, of which 0 kept this phase, and r²SCAN+rVV10 refined 2.", "not_found": "In r²SCAN+rVV10 it relaxed to a structure nearer to the tetragonal phase. It ended 0.10 Å rms from the pure tetragonal phase, with 0 atoms over 0.7 Å from its sites, and 6% of the way to the polar phase. That end lies at -7.9 meV per formula unit from the polar phase."}}, "r²SCAN+rVV10_structure_of_the_polar_phase": {"cell_A": [[10.635, 0.0, 0.0], [0.0, 10.293, 0.0], [0.0, 0.0, 10.335]], "fractional_positions": {"Ce": "0.0110 0.0007 0.0033; 0.2395 0.5002 0.2567; 0.4899 0.2435 0.2482; 0.5033 0.5038 0.5113; 0.4914 0.7543 0.7596; 0.7411 0.5046 0.2535", "Zr": "0.0139 0.0083 0.4980; 0.9845 0.2430 0.2493; 0.9845 0.2450 0.7486; 0.0156 0.5081 0.9953; 0.0106 0.5112 0.5026; 0.9874 0.7415 0.2506; 0.9852 0.7421 0.7464; 0.2376 0.0080 0.2503; 0.2312 0.0118 0.7474; 0.2634 0.2387 0.9911; 0.2596 0.2394 0.5004; 0.2318 0.5109 0.7493; 0.2643 0.7403 0.0060; 0.2624 0.7504 0.5019; 0.5177 0.0089 0.0017; 0.5141 0.0085 0.4969; 0.4849 0.2387 0.7502; 0.5122 0.5066 0.9946; 0.4884 0.7450 0.2492; 0.7389 0.0045 0.2495; 0.7360 0.0115 0.7457; 0.7645 0.2430 0.9944; 0.7663 0.2382 0.4981; 0.7399 0.5050 0.7514; 0.7645 0.7378 0.9973; 0.7645 0.7465 0.5011", "O": "0.1385 0.1446 0.1277; 0.1119 0.1436 0.3756; 0.1328 0.1449 0.6250; 0.1174 0.1473 0.8700; 0.0627 0.4038 0.1678; 0.1580 0.3984 0.4340; 0.0676 0.4099 0.6781; 0.1803 0.4068 0.9215; 0.1313 0.6469 0.1232; 0.1115 0.6457 0.3807; 0.1329 0.6453 0.6254; 0.1126 0.6412 0.8732; 0.0760 0.9053 0.1887; 0.1822 0.9137 0.4309; 0.0663 0.9091 0.6748; 0.1840 0.9009 0.9185; 0.3807 0.0979 0.1182; 0.3623 0.1079 0.3774; 0.3847 0.1145 0.6213; 0.3647 0.1059 0.8694; 0.3208 0.3412 0.1524; 0.3930 0.3590 0.4009; 0.3257 0.3535 0.6622; 0.4297 0.3412 0.9182; 0.3924 0.6131 0.1239; 0.3631 0.6254 0.3781; 0.3724 0.6164 0.6315; 0.3605 0.6066 0.8808; 0.3177 0.8408 0.1829; 0.4326 0.8485 0.4269; 0.3183 0.8561 0.6702; 0.4270 0.8452 0.9429; 0.6436 0.1335 0.1182; 0.6197 0.1312 0.3766; 0.6366 0.1493 0.6252; 0.6123 0.1390 0.8732; 0.5693 0.4119 0.1595; 0.6541 0.3814 0.4168; 0.5738 0.4050 0.6901; 0.6825 0.4040 0.9248; 0.6335 0.6529 0.1230; 0.6175 0.6473 0.3774; 0.6440 0.6389 0.6277; 0.6202 0.6330 0.8791; 0.5712 0.9103 0.1774; 0.6828 0.9048 0.4221; 0.5736 0.9198 0.6664; 0.6738 0.8972 0.9121; 0.8846 0.1114 0.1306; 0.8659 0.1101 0.3756; 0.8859 0.1100 0.6233; 0.8587 0.1136 0.8694; 0.8206 0.3362 0.1641; 0.9118 0.3577 0.4108; 0.8226 0.3468 0.6652; 0.9304 0.3442 0.9189; 0.8906 0.6140 0.1215; 0.8698 0.6187 0.3815; 0.8862 0.6102 0.6282; 0.8651 0.6035 0.8758; 0.8270 0.8499 0.1636; 0.9300 0.8496 0.4213; 0.8186 0.8468 0.6715; 0.9242 0.8353 0.9145"}}, "run_times": ["one phase's search with PET-MAD, and its r²SCAN+rVV10 relaxations in our DFT code, 15 runs (96 atoms): 171 to 449 s each on 4 vCPUs (AMD EPYC).", "one phase's search with PET-MAD, and its r²SCAN+rVV10 relaxations in our DFT code, 5 runs (96 atoms): 162 to 338 s each on 8 vCPUs (AMD EPYC).", "tighter r²SCAN+rVV10 relaxations of the phases in our DFT code, 11 runs (96 atoms): 50 to 144 s each on 8 vCPUs (AMD EPYC, Intel Xeon).", "r²SCAN+rVV10 single points in our DFT code, with a search for lower electronic states and Bader charges (96 atoms): 1,338 s on 8 vCPUs (AMD EPYC).", "the phases, bands and saddle relaxed again in r²SCAN, in our DFT code, with steps from PET-MAD (96 atoms): 2,051 s on 4 vCPUs (AMD EPYC).", "tighter r²SCAN relaxations of the phases in our DFT code (96 atoms): 205 s on 8 vCPUs (AMD EPYC).", "r²SCAN single points in our DFT code, with a search for lower electronic states (96 atoms): 413 s on 8 vCPUs (AMD EPYC).", "the phases, bands and saddle relaxed again in PBEsol, in our DFT code, with steps from PET-MAD (96 atoms): 1,458 s on 4 vCPUs (AMD EPYC).", "tighter PBEsol relaxations of the phases in our DFT code (96 atoms): 255 s on 8 vCPUs (AMD EPYC).", "PBEsol single points in our DFT code, with a search for lower electronic states (96 atoms): 358 s on 8 vCPUs (AMD EPYC).", "the phases, bands and saddle relaxed again in LDA, in our DFT code, with steps from PET-MAD (96 atoms): 1,762 s on 4 vCPUs (AMD EPYC).", "tighter LDA relaxations of the phases in our DFT code (96 atoms): 127 s on 8 vCPUs (AMD EPYC).", "LDA single points in our DFT code, with a search for lower electronic states (96 atoms): 246 s on 8 vCPUs (AMD EPYC).", "HSE06 single points in our DFT code, with a search for lower electronic states (96 atoms): 86 s on one H200.", "r²SCAN+rVV10 single points in our DFT code, with a search for lower electronic states, 2 runs (96 atoms): 149 to 174 s each on 8 vCPUs (AMD EPYC)."]}